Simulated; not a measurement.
{"formula": "Pu2HCl8", "space_group": "P-1", "property": "effective masses", "method": {"name": "r²SCAN+rVV10 without spin–orbit coupling or phonons, as the bare bands' conductivity masses, averaged over each edge's carriers at 300 K", "program": "The DFT code and BoltzTraP2 26.3.1", "known_error": "Our tests don't cover masses that fail their checks, or that are from a gap under 0.1 eV."}, "notes": ["Values are capped at 50 mₑ. A heavier mass is only rough, and the interpolation's noise can make it far too light.", "In reality an actinide's 5f bands are much changed by spin–orbit coupling and by correlation, which are left out, so the figures for any edge that is made of them are only a rough guide.", "The remaining notes are on the crystal's structure and ground state.", "A partly filled 5f shell has several states in r²SCAN, and a calculation can end in one that is up to 0.1 eV per atom above the lowest, with another gap and another ranking of the magnetic orders. An order of the 5f electrons can distort a crystal far more here than it really does: in our tests it strained a cubic one by 3.5%.", "r²SCAN puts the filled 5f levels of plutonium too high and the empty ones too low, so the real gap may be much wider than r²SCAN's, as it was by 1.5 to 2 eV in our tests of three dioxides.", "r²SCAN+rVV10 can choose the wrong magnetic order, or give one to a crystal that really has none."], "caution": "Some of these results are doubtful; see the notes after them.", "values": {"electron_mass_mₑ": null, "hole_mass_mₑ": null}, "structure": {"cell": {"a": 6.679, "b": 6.695, "c": 6.934, "alpha": 74.41, "beta": 84.07, "gamma": 66.81}, "sites": [["Pu", "2i", 0.4418, 0.7197, 0.6969], ["H", "1a", 0, 0, 0], ["Cl", "2i", 0.1802, 0.0556, 0.8632], ["Cl", "2i", 0.2402, 0.5467, 0.498], ["Cl", "2i", 0.2562, 0.5015, 0.0011], ["Cl", "2i", 0.2809, 0.0532, 0.3613]], "relaxed_in": "r²SCAN+rVV10", "starting_structure": "a calculated one from the Alexandria database"}, "ground_state": {"method": "r²SCAN+rVV10", "program": "dft", "energy_above_hull_meV_per_atom": 24, "magnetic_order": "ferromagnetic"}, "notes_on_the_results": {"notes": ["Carrier masses, by BoltzTraP2 on the DFT code's bands in r²SCAN+rVV10 without spin–orbit coupling, whose gap is 0.10 eV. They are averaged over the carriers in all of a band edge's valleys at 300 K, with one relaxation time. Below, k is in the reciprocal axes of the conventional cell. The figures in these notes are only a guide, and aren't given as values.", "Electrons, whose edge lies at the zone-boundary point k = (0, 0.5, 0): 2.96 mₑ along [01−1], 13.8 at 2° from [011] and 260 normal to the bc plane, with a harmonic mean of 7.26. Their density-of-states mass, that of one band with both spins which would hold as many carriers as all their valleys do, is 6.38 mₑ. At the edge's own wavevector, the next band of its spin lies 0.32 eV higher. Among the states within 0.1 eV of the edge, that vertical distance falls to about 0.16 eV. The other spin's edge lies about 1.58 eV higher.", "Holes, whose edge lies at the zone-boundary point k = (0, 0.5, 0): 13.8 mₑ at 2° from [01−1], 66 at 5° from the normal to the bc plane and 260 at 6° from [011], with a harmonic mean of 32.8. Their density-of-states mass, that of one band with both spins which would hold as many carriers as all their valleys do, is 11.8 mₑ. At the edge's own wavevector, the next band of its spin lies 0.98 eV lower. Among the states within 0.1 eV of the edge, that vertical distance falls to about 0.73 eV. The other spin's edge lies about 1.56 eV lower.", "With a gap under 0.1 eV the masses are unsure, since a slight error in the levels could close it, or change a light mass greatly.", "The remaining notes are on the crystal's structure and ground state.", "The crystal's relaxation began in space group C2/m with 11 atoms in the primitive cell, and didn't keep that symmetry.", "The ground state's moments on plutonium are the spins alone, without the orbital moments that spin–orbit coupling brings. The real moments on plutonium, and their order, may be quite different, or they may vanish."]}, "run_times": {"this_property": ["r²SCAN+rVV10 single point with band energies, 5 runs (11 atoms, 378 k-points, spin-polarised): from 7.3 min to 14 min (both of those: bands at 320 k-points) on 16 vCPUs, summing to 52 min.", "BoltzTraP2, band interpolation and Boltzmann transport (11 atoms, 5 bands, 367 irreducible k-points): 4 s on 4 vCPUs (AMD EPYC).", "Together these used 14 vCPU-hours."]}}